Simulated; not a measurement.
{"formula": "RbPb2Br5", "space_group": "I4/mcm", "property": "refractive index and optical absorption", "method": {"name": "r²SCAN with spin–orbit coupling, by independent particles, with the shift that would give HSE06's gap without the coupling, and without excitons, local fields or phonons", "program": "dft", "known_error": "In our tests it missed 15 measured gaps of compounds of Tl, Pb or Bi by 0.4 eV on average, mostly too low, and eight refractive indices were 4% too high."}, "notes": ["Each transition is smeared by 0.1 eV, which limits how well an onset is placed.", "In our tests on five halides of Tl or Pb, HSE06's gap with the coupling was 0.4 to 1.0 eV narrower than the measured one.", "The remaining notes are on the crystal's structure and ground state.", "Without spin–orbit coupling, the gap in r²SCAN+rVV10 of a halide of Tl or Pb is typically about 10% too narrow.", "With spin–orbit coupling a gap in r²SCAN+rVV10 is usually too narrow, so it needn't be nearer the real one than the gap without."], "values": {"refractive_index_at_long_wavelengths": 2.23, "electronic_permittivity": 4.97, "refractive_index_at_589_nm": 2.36, "refractive_index_at_589_nm_by_polarisation": {"across c": 2.39, "along c": 2.3}, "birefringence_at_long_wavelengths": 0.077, "birefringence_at_589_nm": 0.096, "abbe_number": 12, "onset_of_direct_absorption_at_1_per_μm_eV": 3.39, "onset_above_band_gap_eV": 0.18, "onset_of_direct_absorption_at_10_per_μm_eV": 3.61, "direct_absorption_at_589_nm_per_μm": 0, "efficiency_of_an_ideal_solar_cell_0.5_μm_thick_by_direct_absorption_percent": 1.7}, "structure": {"cell": {"a": 8.394, "c": 14.41}, "sites": [["Rb", "4a", 0, 0, 0.25], ["Pb", "8h", 0.1633, 0.6633, 0], ["Br", "4c", 0, 0, 0], ["Br", "16l", 0.1549, 0.6549, 0.3629]], "relaxed_in": "r²SCAN+rVV10", "starting_structure": "a measured one from the Crystallography Open Database"}, "measured": ["The measured optical gap is 3.51 eV, at an unstated temperature, by optical absorption, on a powder, taken here to be of the form with space group I4/mcm (Pradhan et al., Chemical Science, 2022).", "A measured optical gap includes the effect of vibrations, which usually narrow it, by as much as 1 eV in the widest gaps. The exciton's binding lowers it too, and only some calculations include that. It can lie above a calculated one where the gap is indirect or forbidden, or where it is read from a Tauc plot, which depends on the kind of transition that is assumed."], "ground_state": {"method": "r²SCAN+rVV10", "program": "dft", "energy_above_hull_meV_per_atom": 0, "magnetic_order": "none"}, "notes_on_the_results": {"notes": ["Every transition is moved up by 0.45 eV, which without the coupling would make the least direct gap 3.96 eV, as in HSE06. The coupling narrows r²SCAN's least direct gap by 0.62 eV, to 2.88 eV, which the shift makes 3.34 eV. It narrows r²SCAN's band gap by 0.61 eV, and the same change turns the 3.82 eV in HSE06 into 3.21 eV.", "The polarisations' onsets lie close together: their spread, from where one reaches 1 per μm to where all do, is 0.07 eV.", "Up to 10 eV, the mean ε₂, smoothed, has peaks of 8.4 at 4.6 eV and 7.2 at 6.1 eV.", "Without the coupling, by the same functional and shift, absorption would reach 1 per μm at 4.08 eV, which is 0.26 eV above its band gap of 3.82 eV; the spread between polarisations would be 0.14 eV; the index at 589 nm would be 2.27; the Abbe number would be 16.1; a film's efficiency would be 0.0%."]}, "run_times": {"this_property": ["r²SCAN single point, 2 runs (16 atoms): 7 s (16 k-points) and 13 s (75 k-points) on 4 vCPUs (AMD EPYC).", "r²SCAN single point with band energies, 2 runs (16 atoms, 16 k-points): 7 s (bands at 31 k-points) and 9 s (bands at 38 k-points) on 16 vCPUs (AMD EPYC).", "r²SCAN single point with band energies (16 atoms, 16 k-points, bands at 26 k-points): 17 s on 4 vCPUs (AMD EPYC).", "HSE06 single point with band energies (16 atoms, 16 k-points, bands at 3 k-points): 33 s on 16 vCPUs (AMD EPYC).", "r²SCAN+SOC single point with band energies (16 atoms, 16 k-points, with a search for the band edges over many further k-points): 26 s on 16 vCPUs (AMD EPYC).", "r²SCAN+SOC single point with independent-particle optics (16 atoms, 3×3×3 k-mesh, 12×12×12 k-mesh for the optics, 176 empty bands): 30 min on 32 vCPUs (AMD EPYC).", "r²SCAN single point with independent-particle optics (16 atoms, 3×3×3 k-mesh, 12×12×12 k-mesh for the optics, 88 empty bands): 2.3 min on 16 vCPUs (AMD EPYC).", "r²SCAN single point with independent-particle optics (16 atoms, 32 k-points, 88 empty bands): 5.0 min on 4 vCPUs (AMD EPYC).", "Together these used 17 vCPU-hours."]}}